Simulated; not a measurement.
{"material": "Rh(111) on O-ended PdCoO₂(0001) (delafossite structure)", "family": "metal films on metallic oxides", "design": {"metal": "Rh(111)", "substrate": "PdCoO2(0001):O"}, "interface": "Rh(111) on O-ended PdCoO₂(0001) (delafossite structure)", "metal_structure": "fcc", "model": "A clean film on a clean face, at 0 K. It is strained to a common cell with at least six of its atoms to a layer, and never to a smaller one or a multiple of that, even where the two lattices match, so it usually meets the face at many different sites. The work of adhesion is the work to part them, or twice the metal's surface energy if that is less. The contact angle follows from it by the Young–Dupré equation.", "method": "r²SCAN+rVV10 with PAW at 450 eV, in the DFT code. The learned potential PET-MAD searched for the face's reconstruction and the film's placing, and DFT relaxed the lowest that it found, with the ceramic's lower half held and the film's outer layers rigid. There is no dipole correction. Each material's crystal and surface energy, and an insulator's band edges, were calculated once beforehand, and aren't among this design's timed runs.", "check_against_measurements": {"summary": "No measurement of wetting was found for these crystals, so the values are unchecked. On insulating oxides and halides, the same method's changes were 0.73 J/m² off, against 0.84 for predicting none.", "properties": {}}, "warnings": ["This face's ending names its highest atoms, or an ionic crystal's highest cation, which needn't make up its whole outer plane."], "caution": "Some of these results are doubtful; see the notes after them.", "work_of_adhesion_J_per_m2": 3.22, "work_to_part_J_per_m2": 3.22, "work_to_part_before_sides_relax_J_per_m2": 3.73, "work_to_part_by_PET_MAD_J_per_m2": 2.36, "given_back_as_sides_relax_J_per_m2": {"film": 0.29, "ceramic": 0.22}, "contact_angle_degrees": 78, "metal_surface_energy_J_per_m2": 2.67, "ceramic_surface_energy_mean_of_both_faces_J_per_m2": 2.5, "first_layer_above_highest_ceramic_atom_angstrom": 1.98, "first_layer_to_nearest_ceramic_atom": {"Rh–Pd": {"least_angstrom": 6.0, "mean_angstrom": 6.04, "film_atoms": 7, "film_atoms_near_the_least": 7, "near_means_within_angstrom": 0.35}, "Rh–O": {"least_angstrom": 2.02, "mean_angstrom": 2.07, "film_atoms": 7, "film_atoms_near_the_least": 7, "near_means_within_angstrom": 0.35}, "Rh–Co": {"least_angstrom": 3.09, "mean_angstrom": 3.2, "film_atoms": 7, "film_atoms_near_the_least": 7, "near_means_within_angstrom": 0.35}}, "in_the_top_angstrom_of_a_cell_of_the_bare_face": "1 O and 1 Co", "area_angstrom2": 48.0, "film_principal_strains": [0.0504, 0.0504], "angle_as_laid_between_film_shortest_in_plane_bond_and_face_shortest_repeat_degrees": 21.8, "k_mesh": [4, 4, 1], "crystals": ["PdCoO₂ is indexed in R-3m, with a = 2.814 Å, c = 17.721 Å, as DFT relaxed it. It started from the Materials Project's entry mp-18919, which PET-MAD relaxed first."], "structure_relaxed_by_PET_MAD": {"cell_angstrom": [[-7.034, 2.437, 0.0], [1.407, -7.31, 0.0], [0.0, 0.0, 29.281]], "elements": ["Pd", "Pd", "Pd", "Pd", "Pd", "Pd", "Pd", "O", "O", "O", "O", "O", "O", "O", "Co", "Co", "Co", "Co", "Co", "Co", "Co", "O", "O", "O", "O", "O", "O", "O", "Pd", "Pd", "Pd", "Pd", "Pd", "Pd", "Pd", "O", "O", "O", "O", "O", "O", "O", "Co", "Co", "Co", "Co", "Co", "Co", "Co", "O", "O", "O", "O", "O", "O", "O", "Rh", "Rh", "Rh", "Rh", "Rh", "Rh", "Rh", "Rh", "Rh", "Rh", "Rh", "Rh", "Rh", "Rh", "Rh", "Rh", "Rh", "Rh", "Rh", "Rh", "Rh", "Rh", "Rh", "Rh", "Rh", "Rh", "Rh", "Rh"], "positions_angstrom": [[-1.404, -4.057, 5.5], [-2.811, -1.62, 5.5], [-4.218, 0.816, 5.5], [-5.625, -1.62, 5.5], [0.003, -1.62, 5.5], [0.003, -6.494, 5.5], [-4.218, -4.057, 5.5], [-1.406, -4.061, 7.548], [-2.813, -1.624, 7.548], [-4.22, 0.813, 7.548], [-5.627, -1.624, 7.548], [0.0, -1.624, 7.548], [0.0, -6.498, 7.548], [-4.22, -4.061, 7.548], [-2.813, -4.873, 8.507], [-4.22, -2.436, 8.507], [-5.627, 0.0, 8.507], [0.0, -4.873, 8.507], [-1.406, -2.436, 8.507], [-2.813, 0.0, 8.507], [-5.627, -4.873, 8.507], [-2.814, -3.249, 9.472], [-4.221, -0.812, 9.472], [-5.627, 1.624, 9.472], [-0.0, -3.249, 9.472], [-1.407, -0.812, 9.472], [-1.407, -5.686, 9.472], [-5.627, -3.249, 9.472], [-2.82, -3.245, 11.462], [-4.224, -0.812, 11.469], [-5.624, 1.63, 11.462], [0.001, -3.248, 11.462], [-1.409, -0.82, 11.462], [-1.412, -5.689, 11.462], [-5.639, -3.244, 11.462], [-2.825, -3.238, 13.449], [-4.227, -0.809, 13.471], [-5.615, 1.641, 13.452], [0.004, -3.245, 13.45], [-1.411, -0.832, 13.451], [-1.418, -5.692, 13.45], [-5.656, -3.235, 13.452], [-1.415, -4.058, 14.393], [-2.819, -1.636, 14.423], [-4.216, 0.824, 14.425], [-5.648, -1.616, 14.424], [0.013, -1.619, 14.4], [-0.016, -6.513, 14.4], [-4.24, -4.042, 14.4], [-2.836, -4.801, 15.381], [-4.278, -2.421, 15.391], [-5.597, 0.045, 15.392], [-0.058, -4.916, 15.382], [-1.347, -2.454, 15.382], [-2.803, -0.049, 15.392], [-5.634, -4.869, 15.364], [-9.979, -1.812, 17.374], [-7.517, -2.849, 17.376], [-5.633, -4.864, 17.375], [-3.742, -6.841, 17.359], [-8.291, -5.518, 17.362], [-7.846, -0.191, 17.374], [-4.87, -2.242, 17.359], [-10.544, 0.131, 19.462], [-8.451, -1.606, 19.51], [-6.145, -3.349, 19.492], [-4.066, -5.166, 19.494], [-8.892, -4.282, 19.456], [-6.684, -6.063, 19.492], [-5.9, -0.661, 19.458], [-4.224, -0.799, 21.593], [-9.048, -0.103, 21.593], [-6.837, -1.844, 21.593], [-4.626, -3.584, 21.593], [-9.45, -2.888, 21.593], [-7.239, -4.629, 21.593], [-5.028, -6.369, 21.593], [-10.053, -1.38, 23.781], [-7.842, -3.12, 23.781], [-5.631, -4.861, 23.781], [-3.421, -6.601, 23.781], [-8.244, -5.905, 23.781], [-7.44, -0.335, 23.781], [-5.229, -2.076, 23.781]]}, "structure_relaxed_by_DFT": {"cell_angstrom": [[-7.034, 2.437, 0.0], [1.407, -7.31, 0.0], [0.0, 0.0, 29.281]], "elements": ["Pd", "Pd", "Pd", "Pd", "Pd", "Pd", "Pd", "O", "O", "O", "O", "O", "O", "O", "Co", "Co", "Co", "Co", "Co", "Co", "Co", "O", "O", "O", "O", "O", "O", "O", "Pd", "Pd", "Pd", "Pd", "Pd", "Pd", "Pd", "O", "O", "O", "O", "O", "O", "O", "Co", "Co", "Co", "Co", "Co", "Co", "Co", "O", "O", "O", "O", "O", "O", "O", "Rh", "Rh", "Rh", "Rh", "Rh", "Rh", "Rh", "Rh", "Rh", "Rh", "Rh", "Rh", "Rh", "Rh", "Rh", "Rh", "Rh", "Rh", "Rh", "Rh", "Rh", "Rh", "Rh", "Rh", "Rh", "Rh", "Rh", "Rh"], "positions_angstrom": [[-1.404, -4.057, 5.5], [-2.811, -1.62, 5.5], [-4.218, 0.816, 5.5], [-5.625, -1.62, 5.5], [0.003, -1.62, 5.5], [0.003, -6.494, 5.5], [-4.218, -4.057, 5.5], [-1.406, -4.061, 7.548], [-2.813, -1.624, 7.548], [-4.22, 0.813, 7.548], [-5.627, -1.624, 7.548], [0.0, -1.624, 7.548], [0.0, -6.498, 7.548], [-4.22, -4.061, 7.548], [-2.813, -4.873, 8.507], [-4.22, -2.436, 8.507], [-5.627, 0.0, 8.507], [0.0, -4.873, 8.507], [-1.406, -2.436, 8.507], [-2.813, 0.0, 8.507], [-5.627, -4.873, 8.507], [-2.814, -3.249, 9.472], [-4.221, -0.812, 9.472], [-5.627, 1.624, 9.472], [0.0, -3.249, 9.472], [-1.407, -0.812, 9.472], [-1.407, -5.686, 9.472], [-5.627, -3.249, 9.472], [-2.816, -3.24, 11.465], [-4.222, -0.807, 11.472], [-5.62, 1.634, 11.465], [0.003, -3.245, 11.465], [-1.408, -0.817, 11.465], [-1.41, -5.684, 11.465], [-5.636, -3.24, 11.465], [-2.818, -3.231, 13.458], [-4.223, -0.803, 13.477], [-5.61, 1.646, 13.457], [0.007, -3.243, 13.458], [-1.408, -0.826, 13.456], [-1.416, -5.683, 13.458], [-5.649, -3.229, 13.456], [-1.409, -4.052, 14.41], [-2.814, -1.624, 14.433], [-4.215, 0.828, 14.434], [-5.638, -1.612, 14.433], [0.016, -1.614, 14.411], [-0.01, -6.505, 14.41], [-4.232, -4.037, 14.411], [-2.834, -4.8, 15.397], [-4.271, -2.416, 15.402], [-5.596, 0.046, 15.403], [-0.048, -4.912, 15.395], [-1.345, -2.443, 15.395], [-2.801, -0.038, 15.403], [-5.63, -4.864, 15.371], [-9.99, -1.749, 17.39], [-7.547, -2.879, 17.387], [-5.631, -4.863, 17.395], [-3.71, -6.798, 17.372], [-8.266, -5.556, 17.372], [-7.798, -0.207, 17.39], [-4.914, -2.23, 17.37], [-10.556, 0.087, 19.464], [-8.439, -1.621, 19.512], [-6.153, -3.341, 19.498], [-4.05, -5.176, 19.497], [-8.876, -4.31, 19.47], [-6.686, -6.08, 19.498], [-5.896, -0.643, 19.469], [-4.225, -0.806, 21.583], [-9.049, -0.11, 21.583], [-6.838, -1.85, 21.583], [-4.627, -3.591, 21.583], [-9.451, -2.894, 21.583], [-7.24, -4.635, 21.583], [-5.029, -6.376, 21.583], [-10.054, -1.386, 23.77], [-7.843, -3.127, 23.77], [-5.632, -4.867, 23.77], [-3.421, -6.608, 23.77], [-8.245, -5.911, 23.77], [-7.441, -0.342, 23.77], [-5.23, -2.082, 23.77]]}, "notes_on_the_results": {"known_limit": "The work to part is the strained film's, while the metal's surface energy is the unstrained one. The contact angle, the cap on the work of adhesion and any interface energy therefore mix the two, and may be biased where the strain changes the film's area by over 5%, as it does in this cell. The size of that bias wasn't calculated. There is no Hubbard U, and no spin unless the metal is a magnet, so the oxide's metal ions at the cut face may be poorly described. "}, "run_times": ["search of a film's placings with PET-MAD (84 atoms): 50 s on 16 vCPUs (AMD EPYC).", "r²SCAN+rVV10 relaxation of a slab, 5 runs (28 to 84 atoms): 36 to 244 s each on 16 vCPUs (AMD EPYC)."]}